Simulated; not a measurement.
{"material": "amorphous SiO₂/largely crystalline HfO₂ with an oxide layer of 75% Y and 25% W", "family": "dipole layers between amorphous silica and largely crystalline hafnia", "design": {"dopant": "Y", "codopant": "W", "share": 25}, "added_cations_1e14_per_cm2": {"W": 1.81, "Y": 5.44}, "method": "Learned potentials made this structure. NEP89 quenched the two films, and PET-MAD relaxed them, and then, with every mass set to 25 u, melted the middle of the stack at 5000 K, held it at 3200 K for 4.5 ps, cooled it to 1400 K in 9 ps and then to 100 K, and relaxed it. r²SCAN at 500 eV (PAW, Γ point, dipole correction) then relaxed it for up to 12 steps, towards 0.12 eV/Å. Atoms tagged 0 stayed where the potentials put them, and those tagged 2 moved as one body. The undoped stacks' and crystalline oxides' values were calculated beforehand in the DFT code, with the same PAW files. A threshold shift is the vacuum step of a blank, which is the same stack with a layer of HfO₂, less this stack's.", "check_against_measurements": "This method missed its check: for six elements, differences between mean shifts were 0.32 V off, where 0.25 was allowed and predicting no change gives 0.44. That supports a large change's direction, and not its size. The other quantities are unchecked. No measured shift was compared for W. Measured with Y alone, in other stacks: −0.14 V for 0.1 nm of its oxide, and −0.22 V for 0.7 nm (Zheng et al., IEEE Transactions on Electron Devices, 2022).", "limits": "There is no silicon channel, gate metal or fixed charge, and the layer was put at the interface by hand. The potentials have no explicit long-range electrostatics. PET-MAD's energies favour large dipoles more than r²SCAN's do, so it probably exaggerates differences between layers. The slab's free faces can set its gap. The melt's height is fixed by an assumed volume for each oxide, which the added thickness mostly repeats.", "note": "This is one small glass. Its step scatters from glass to glass by 0.6 to 1.2 V, depending on the layer, so only the mean of many is a prediction. A state's shares are as the DFT code divides it among the atoms, and another division would give other shares.", "zero_of_the_shifts": "The blank only adds HfO₂ to HfO₂, which should shift nothing, yet its vacuum step lies 0.26 ± 0.05 V from that of the stack with no layer, for an unknown cause. So the zero of these shifts is unsure by about that much, and those from the blank were mostly more negative than the measured ones.", "threshold_shift_of_all_cells_V": {"mean": -0.401, "standard_error": 0.072, "cells": 128, "mean_from_the_stack_with_no_layer": -0.137}, "r2SCAN": {"vacuum_step_hafnia_less_silica_eV": -2.301, "slab_gap_eV": 2.059, "highest_filled_state_shares": {"O": 0.95, "Si": 0.04, "Hf": 0.0, "Y": 0.0, "W": 0.0}, "lowest_empty_state_shares": {"O": 0.37, "Si": 0.0, "Hf": 0.06, "Y": 0.01, "W": 0.56}, "threshold_shift_V": 0.883, "largest_force_left_eV_per_angstrom": 0.08, "dopants": {"W": {"effective_coordination_number": 4.67, "oxygen_bond_angstrom": 1.858, "share_of_its_oxygens_on_Si": 0.18, "share_of_its_oxygens_on_Hf": 0.64}, "Y": {"effective_coordination_number": 5.65, "oxygen_bond_angstrom": 2.262, "share_of_its_oxygens_on_Si": 0.44, "share_of_its_oxygens_on_Hf": 0.56}}, "Si_O_Si_bridges": 40, "oxygens_on_one_Si": 17, "O_O_bonds": 0}, "structure_from_the_learned_potentials": {"cell_angstrom": [10.5, 10.5, 30.0], "elements": "O O O O O O Si O O O O O Si Si O O Si O O Si O O Si Si O O O Si O Si Si O O O O O Si O O O Si O O Si Si Si O Si Si Si Si Si O O Si Si O O O O O Si O O Si O O O O O O O Hf O Hf Hf O Hf Hf Hf O Hf O O O O O O O Hf Hf O Hf Hf O O O O Hf O O O Hf O O O O Hf O O O O O Hf O O O Hf Hf Hf O Hf O O O Hf Hf O O O O O O O O O O Hf Hf O O O Hf O O Y O O Y O Y Y Y O O O O O O Y O O W O O O W", "tags": "11011101000011110100001111110101011001101010001011111001111110011000000121112121222212212121211121221121211211122111211112222122112212222121112211111111111111111111111", "positions_angstrom": [[0.718, 4.97, 13.793], [4.926, 0.467, 13.899], [5.738, 10.232, 6.587], [9.238, 9.966, 13.717], [4.561, 2.822, 12.498], [6.994, 4.463, 15.631], [6.43, 6.566, 7.816], [0.924, 3.008, 12.363], [1.25, 0.537, 7.7], [0.655, 1.933, 5.58], [3.642, 8.702, 7.026], [6.142, 5.999, 9.337], [5.054, 3.58, 11.068], [4.893, 6.432, 10.281], [10.067, 1.294, 9.363], [4.642, 2.811, 16.109], [0.728, 7.141, 8.217], [2.223, 1.82, 9.761], [9.621, 7.134, 5.67], [8.644, 1.46, 8.555], [10.139, 5.967, 7.974], [3.02, 0.403, 5.908], [5.7, 7.26, 13.08], [1.102, 1.634, 13.154], [4.533, 7.864, 13.988], [8.914, 4.422, 13.879], [8.682, 5.485, 17.163], [2.113, 5.741, 13.662], [0.461, 9.756, 5.475], [8.022, 3.45, 14.799], [0.999, 1.764, 8.737], [4.311, 5.0, 10.824], [2.16, 6.698, 7.564], [0.927, 7.22, 9.835], [4.704, 2.572, 9.849], [4.944, 6.432, 7.101], [1.363, 0.512, 6.084], [7.817, 2.46, 9.495], [2.71, 1.367, 13.647], [7.773, 0.113, 8.329], [3.75, 1.27, 9.789], [8.379, 9.39, 6.158], [6.617, 3.754, 11.305], [7.14, 9.61, 7.215], [4.124, 10.233, 6.965], [3.674, 7.267, 7.736], [7.435, 10.379, 15.663], [10.28, 2.947, 6.565], [0.65, 6.854, 11.4], [0.108, 9.468, 13.014], [4.095, 1.248, 12.75], [7.79, 2.596, 11.135], [10.219, 5.53, 11.564], [0.056, 8.493, 7.621], [9.87, 8.713, 6.168], [8.732, 0.642, 19.546], [6.507, 5.07, 18.744], [2.034, 6.595, 12.245], [7.114, 8.041, 13.303], [7.367, 1.174, 11.768], [9.119, 3.242, 11.745], [9.252, 5.818, 6.618], [8.962, 2.128, 7.103], [5.316, 7.346, 11.515], [10.21, 4.207, 12.606], [9.746, 4.379, 5.974], [3.961, 7.389, 9.331], [6.796, 8.162, 7.879], [7.65, 5.815, 7.023], [4.055, 0.388, 8.458], [0.745, 3.134, 7.88], [3.945, 0.561, 11.275], [5.141, 6.822, 22.995], [1.414, 4.512, 20.742], [5.006, 0.893, 19.146], [10.381, 3.157, 20.254], [5.14, 2.938, 24.468], [4.197, 7.329, 15.91], [3.39, 4.234, 24.098], [1.692, 0.745, 18.938], [1.641, 2.939, 24.471], [6.892, 9.486, 24.096], [10.391, 0.456, 22.71], [6.89, 2.985, 22.514], [1.75, 7.096, 17.453], [5.143, 8.191, 24.466], [5.14, 0.131, 24.52], [0.38, 1.637, 14.556], [3.388, 2.984, 22.513], [1.339, 5.675, 18.929], [3.39, 9.485, 24.096], [5.021, 4.331, 20.77], [6.888, 4.235, 24.098], [6.668, 3.417, 20.408], [5.269, 7.216, 20.839], [8.597, 4.372, 20.047], [3.39, 0.457, 22.706], [4.986, 0.32, 17.079], [8.638, 6.821, 22.996], [10.394, 8.235, 22.51], [1.635, 7.097, 20.603], [7.514, 7.55, 18.636], [10.391, 9.482, 24.097], [8.769, 9.666, 20.271], [3.392, 5.707, 22.709], [10.152, 1.332, 19.04], [0.232, 9.359, 16.918], [1.64, 6.821, 22.994], [0.795, 0.262, 12.295], [0.388, 3.989, 18.536], [8.698, 2.472, 15.902], [8.641, 8.19, 24.467], [8.64, 0.132, 24.525], [3.185, 3.586, 20.536], [5.389, 1.74, 20.896], [3.372, 10.371, 19.592], [10.391, 2.982, 22.516], [6.915, 8.262, 20.507], [10.355, 8.175, 20.391], [4.736, 4.132, 17.797], [7.733, 0.558, 18.288], [5.142, 1.572, 22.996], [3.392, 8.234, 22.511], [1.64, 5.38, 24.521], [5.14, 5.381, 24.523], [5.134, 4.126, 14.495], [1.64, 1.571, 22.998], [8.642, 2.94, 24.471], [8.446, 1.813, 20.722], [1.621, 1.937, 20.71], [8.637, 5.38, 24.524], [6.889, 5.707, 22.708], [3.544, 2.485, 18.862], [6.894, 8.235, 22.511], [1.64, 8.189, 24.465], [6.893, 0.459, 22.708], [1.641, 0.13, 24.524], [3.428, 0.494, 15.732], [10.389, 4.235, 24.1], [0.996, 9.077, 14.34], [4.531, 7.967, 17.816], [8.544, 7.036, 20.921], [8.642, 1.572, 22.999], [10.388, 5.707, 22.71], [0.985, 9.498, 19.536], [9.682, 0.453, 15.732], [4.511, 5.327, 16.218], [2.051, 1.019, 17.001], [7.104, 10.307, 13.388], [2.252, 6.755, 14.973], [6.661, 1.763, 16.456], [7.914, 6.452, 14.86], [6.502, 9.061, 17.296], [6.067, 5.724, 13.569], [3.424, 4.814, 13.783], [10.01, 7.182, 15.551], [6.12, 2.642, 18.528], [2.978, 9.12, 15.929], [10.039, 6.684, 19.018], [3.591, 8.177, 19.761], [3.296, 5.074, 18.886], [5.865, 9.615, 19.555], [0.994, 8.034, 15.964], [6.771, 2.556, 14.202], [6.315, 7.459, 15.931], [10.434, 8.191, 12.043], [8.231, 5.831, 18.762]]}, "structure_after_r2SCAN": {"cell_angstrom": [10.5, 10.5, 30.0], "elements": "O O O O O O Si O O O O O Si Si O O Si O O Si O O Si Si O O O Si O Si Si O O O O O Si O O O Si O O Si Si Si O Si Si Si Si Si O O Si Si O O O O O Si O O Si O O O O O O O Hf O Hf Hf O Hf Hf Hf O Hf O O O O O O O Hf Hf O Hf Hf O O O O Hf O O O Hf O O O O Hf O O O O O Hf O O O Hf Hf Hf O Hf O O O Hf Hf O O O O O O O O O O Hf Hf O O O Hf O O Y O O Y O Y Y Y O O O O O O Y O O W O O O W", "tags": "11011101000011110100001111110101011001101010001011111001111110011000000121112121222212212121211121221121211211122111211112222122112212222121112211111111111111111111111", "positions_angstrom": [[0.661, 5.11, 13.749], [4.856, 0.703, 13.879], [5.738, 10.232, 6.587], [9.182, 10.193, 13.589], [4.508, 2.97, 12.405], [6.902, 4.706, 15.528], [6.43, 6.566, 7.816], [0.923, 3.266, 12.157], [1.25, 0.537, 7.7], [0.655, 1.933, 5.58], [3.642, 8.702, 7.026], [6.142, 5.999, 9.337], [5.028, 3.678, 10.97], [4.909, 6.484, 10.26], [10.066, 1.292, 9.364], [4.517, 3.078, 15.941], [0.728, 7.141, 8.217], [2.224, 1.834, 9.757], [9.621, 7.134, 5.67], [8.644, 1.46, 8.555], [10.139, 5.967, 7.974], [3.02, 0.403, 5.908], [5.677, 7.484, 12.967], [1.032, 1.878, 12.941], [4.498, 8.155, 13.818], [8.83, 4.703, 13.773], [8.555, 5.824, 16.982], [2.028, 5.927, 13.602], [0.461, 9.756, 5.475], [7.941, 3.722, 14.678], [0.999, 1.764, 8.737], [4.272, 5.097, 10.823], [2.16, 6.698, 7.564], [0.926, 7.314, 9.807], [4.675, 2.662, 9.761], [4.944, 6.432, 7.101], [1.363, 0.512, 6.084], [7.844, 2.526, 9.452], [2.621, 1.555, 13.493], [7.773, 0.113, 8.329], [3.761, 1.325, 9.741], [8.379, 9.39, 6.158], [6.585, 3.874, 11.208], [7.14, 9.61, 7.215], [4.124, 10.233, 6.965], [3.674, 7.267, 7.736], [7.372, 10.655, 15.509], [10.28, 2.947, 6.565], [0.569, 7.039, 11.354], [0.039, 9.707, 12.858], [4.048, 1.412, 12.672], [7.761, 2.724, 11.074], [10.118, 5.732, 11.524], [0.056, 8.493, 7.621], [9.87, 8.713, 6.168], [8.571, 0.971, 19.346], [6.383, 5.389, 18.534], [1.931, 6.805, 12.219], [7.106, 8.23, 13.188], [7.288, 1.317, 11.697], [9.06, 3.359, 11.762], [9.252, 5.818, 6.618], [8.962, 2.128, 7.103], [5.344, 7.498, 11.404], [10.155, 4.403, 12.533], [9.746, 4.379, 5.974], [3.961, 7.389, 9.331], [6.796, 8.162, 7.879], [7.65, 5.815, 7.023], [4.055, 0.388, 8.458], [0.745, 3.134, 7.88], [3.99, 0.652, 11.239], [4.954, 7.193, 22.774], [1.236, 4.836, 20.534], [4.835, 1.212, 18.94], [10.207, 3.493, 20.034], [4.953, 3.309, 24.247], [4.145, 7.603, 15.739], [3.204, 4.605, 23.877], [1.537, 1.079, 18.727], [1.454, 3.309, 24.25], [6.705, 9.856, 23.875], [10.204, 0.826, 22.489], [6.704, 3.355, 22.293], [1.668, 7.468, 17.356], [4.956, 8.561, 24.245], [4.954, 0.501, 24.299], [0.266, 1.93, 14.317], [3.202, 3.354, 22.292], [1.174, 6.006, 18.741], [3.204, 9.855, 23.875], [4.842, 4.663, 20.494], [6.702, 4.605, 23.877], [6.501, 3.754, 20.189], [5.075, 7.558, 20.63], [8.439, 4.722, 19.884], [3.204, 0.827, 22.485], [4.866, 0.616, 16.906], [8.452, 7.191, 22.775], [10.207, 8.606, 22.289], [1.454, 7.423, 20.419], [7.371, 7.872, 18.444], [10.204, 9.853, 23.876], [8.612, 10.001, 20.072], [3.205, 6.078, 22.488], [9.996, 1.653, 18.85], [0.12, 9.638, 16.722], [1.454, 7.191, 22.773], [0.713, 0.493, 12.112], [0.199, 4.326, 18.333], [8.618, 2.746, 15.779], [8.454, 8.56, 24.246], [8.454, 0.502, 24.304], [3.01, 3.898, 20.297], [5.19, 2.093, 20.691], [3.205, 10.683, 19.368], [10.205, 3.353, 22.295], [6.72, 8.584, 20.292], [10.19, 8.524, 20.176], [4.581, 4.42, 17.593], [7.584, 0.878, 18.089], [4.955, 1.942, 22.774], [3.205, 8.604, 22.29], [1.454, 5.751, 24.3], [4.954, 5.751, 24.302], [5.057, 4.361, 14.336], [1.454, 1.941, 22.777], [8.455, 3.31, 24.25], [8.26, 2.149, 20.504], [1.46, 2.269, 20.504], [8.45, 5.751, 24.303], [6.702, 6.077, 22.487], [3.363, 2.768, 18.644], [6.708, 8.606, 22.289], [1.454, 8.559, 24.244], [6.706, 0.829, 22.487], [1.455, 0.5, 24.302], [3.308, 0.771, 15.569], [10.203, 4.605, 23.879], [0.986, 9.332, 14.152], [4.45, 8.273, 17.634], [8.365, 7.374, 20.712], [8.456, 1.942, 22.778], [10.202, 6.077, 22.489], [0.831, 9.836, 19.344], [9.614, 0.77, 15.562], [4.432, 5.614, 16.042], [1.88, 1.313, 16.785], [7.037, 10.466, 13.285], [2.199, 6.968, 14.888], [6.561, 2.043, 16.283], [7.867, 6.697, 14.746], [6.398, 9.385, 17.104], [5.993, 5.959, 13.48], [3.34, 5.005, 13.652], [9.99, 7.438, 15.348], [5.966, 2.954, 18.338], [2.889, 9.388, 15.78], [9.879, 7.023, 18.82], [3.393, 8.498, 19.503], [3.096, 5.34, 18.641], [5.716, 9.966, 19.369], [0.942, 8.331, 15.79], [6.705, 2.83, 14.056], [6.247, 7.744, 15.777], [10.352, 8.408, 11.921], [8.084, 6.164, 18.583]]}, "run_times": ["melt and quench of 2 cells with the learned potential PET-MAD, 64 runs (167 atoms): 2,083 to 6,681 s each on 4 vCPUs (AMD EPYC, Intel Xeon).", "r²SCAN relaxation, 128 runs (167 atoms): 107 to 625 s each on 16 vCPUs (AMD EPYC, Intel Xeon).", "HSE06 single point, 4 runs (167 atoms): 434 to 575 s each on 16 vCPUs (AMD EPYC)."]}